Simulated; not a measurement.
{"formula": "AgGaTeSe", "space_group": "Cc", "property": "point defect", "of": {"defect": "F on Te's site"}, "method": {"name": "HSE06 supercell at one k-point, with the atoms held where r²SCAN+rVV10 left them after a search in PBEsol, and corrected for its size", "program": "VASP 6.6.1, with our DFT code for the band gap and the permittivities, and pydefect 0.10.1 for the correction", "known_error": "Twenty donors' levels were 0.13 eV from measured ones on average, but the eight deeper than 0.1 eV were 0.3 off and the worst 1.2."}, "notes": ["Charges from +1 to −1 were calculated, in a supercell of 48 atoms whose images lie 11.2 Å apart. There, at one mean-value k-point, away from Γ, VASP relaxed eleven defect structures with PBEsol, and then, with r²SCAN+rVV10, the best at each charge that the defect held. A relaxation stops, often at its first step in the second functional, once it is predicted to gain under 4 meV more in the first or 8 meV in the second, and that gain is counted. One that runs out of steps may have up to 50 meV left. The size correction (after Kumagai and Oba) uses a static permittivity of 11.2 to 11.7 by axis.", "Only the nearest neighbours are listed, so longer bonds may be left out.", "The remaining notes are on the crystal's structure and ground state.", "r²SCAN+rVV10 puts Cu's and Ag's filled d levels too high, so such a compound's gap is typically 0.6 to 1.1 eV too narrow, and can close."], "structure": {"cell": {"a": 8.706, "b": 8.704, "c": 7.113, "beta": 126.12}, "sites": [["Ag", "4a", 0, 0.135, 0], ["Ga", "4a", 0.0229, 0.3848, 0.4991], ["Te", "4a", 0.152, 0.1351, 0.7505], ["Se", "4a", 0.1268, 0.3899, 0.2485]], "relaxed_in": "r²SCAN+rVV10", "starting_structure": "a calculated one from the Open Quantum Materials Database"}, "values": {"host_band_gap_eV": 1.29, "stable_charges": [1, -1], "transition_levels": [{"charges": "+1/-1", "above_valence_band_eV": 0.97, "below_conduction_band_eV": 0.32}]}, "ground_state": {"method": "r²SCAN+rVV10", "program": "our DFT code", "energy_above_hull_meV_per_atom": 12, "magnetic_order": "none"}, "notes_on_the_results": {"notes": ["VASP then ran HSE06 on four of the defect's structures and on the perfect cell, with the atoms held. Those are the states that were stable in r²SCAN or might become so, and the hybrid hasn't tested any other charge. The valence-band top is the perfect cell's highest level, moved by r²SCAN's step from its k-point to the true top, and the gap of 1.3 eV is HSE06's by our DFT code. These values leave out spin–orbit coupling, which narrows the ground state's gap by 0.09 eV.", "As the Fermi level rises through the gap, the defect's charge goes from +1 to −1. (+1/−1) lies 0.97 eV above the valence-band top and 0.32 eV below the conduction-band bottom. It takes more than one electron at once (negative U), and there the charge 0 lies 0.30 eV higher.", "Counting from the valence-band top, the study from r²SCAN+rVV10's energies, in the same gap, has (+1/−1) at 0.82 eV.", "At a charge of +1, it has 2 Ga at 2.01 Å, where Te had 2 Ga at 2.61 Å and 2 Ag at 2.77 Å (of which 2 Ag are now 3.99 to 4.20 Å away), and lies 1.1 Å off the site. At a charge of −1, it has 2 Ga at 1.85 to 2.43 Å, where Te had 2 Ga at 2.61 Å and 2 Ag at 2.77 Å (of which 2 Ag are now 3.15 to 3.45 Å away), and lies 1.0 Å off the site, and one Ga atom has moved 1.3 Å towards the defect's site."]}, "run_times": {"this_property": ["Our DFT code, r²SCAN single point, 2 runs (8 atoms): 15 s (48 k-points) and 31 s (180 k-points) on 4 vCPUs (AMD EPYC).", "Our DFT code, r²SCAN single point with band energies (8 atoms, 5×5×5 k-mesh, bands at 171 k-points): 18 s on 16 vCPUs (AMD EPYC).", "Our DFT code, r²SCAN single point with band energies, 2 runs (8 atoms): 15 s (80 k-points, bands at 4 k-points) and 20 s (5×5×5 k-mesh, bands at 5 k-points) on 4 vCPUs (AMD EPYC).", "Our DFT code, HSE06 single point with band energies (8 atoms, 75 k-points, bands at 1 k-point): 1.8 min on 16 vCPUs (AMD EPYC).", "Our DFT code, HSE06 single point (8 atoms, 75 k-points): 94 s on 16 vCPUs (AMD EPYC).", "Our DFT code, r²SCAN DFPT Γ-point phonons, permittivity and Born charges with their ground state (8 atoms, 5×5×5 k-mesh, 294-point k-mesh for the density and further k-points of its own for the field's response): 3.2 min on 16 vCPUs (AMD EPYC).", "pydefect, finite-size charge corrections, 16 runs: 2 to 3 s each on 4 vCPUs (AMD EPYC), summing to 33 s.", "Its runs, timed or not, include those on the perfect crystal, and the semilocal search for the defect's structures."]}}